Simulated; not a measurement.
{"formula": "BaCu2Se2", "space_group": "Pnma", "property": "point defect", "of": {"defect": "Cu on Ba's site"}, "method": {"name": "DD-RSH-CAM supercell at one k-point, with the atoms held where r²SCAN left them after a search in PBEsol, and corrected for its size", "program": "VASP 6.6.1, with our DFT code for the band gap and the permittivities, and pydefect 0.10.1 for the correction"}, "notes": ["Charges from +1 to −3 were calculated, in a supercell of 60 atoms whose images lie 9.6 Å apart. There, at one mean-value k-point, away from Γ, VASP relaxed 17 defect structures with PBEsol, and then, with r²SCAN, the best at each charge that the defect held. A relaxation stops, often at its first step in the second functional, once it is predicted to gain under 4 meV more in the first or 8 meV in the second, and that gain is counted. One that runs out of steps may have up to 50 meV left. The size correction (after Kumagai and Oba) uses a static permittivity of 15.8 to 17.5 by axis.", "Only the nearest neighbours are listed, so longer bonds may be left out.", "A shallow level's depth isn't the hybrid's own, since the model takes its mass and permittivity from the study in r²SCAN.", "The remaining notes are on the crystal's structure and ground state.", "r²SCAN puts Cu's and Ag's filled d levels too high, so such a compound's gap is typically 0.6 to 1.1 eV too narrow, and can close."], "caution": "Some of these results are doubtful; see the notes after them.", "values": {"host_band_gap_eV": 2.1, "stable_charges": [0, -1, -3], "transition_levels": [{"charges": "0/-1", "above_valence_band_eV": 0.03, "below_conduction_band_eV": 2.08, "kind": "shallow acceptor"}, {"charges": "-1/-3", "above_valence_band_eV": 2.06, "below_conduction_band_eV": 0.04}]}, "structure": {"cell": {"a": 9.576, "b": 4.198, "c": 10.783}, "sites": [["Ba", "4c", 0.2414, 0.25, 0.1772], ["Cu", "4c", 0.0555, 0.25, 0.8885], ["Cu", "4c", 0.0783, 0.25, 0.4572], ["Se", "4c", 0.341, 0.25, 0.4608], ["Se", "4c", 0.4788, 0.25, 0.8309]], "relaxed_in": "r²SCAN", "starting_structure": "a measured one from the Crystallography Open Database"}, "ground_state": {"method": "r²SCAN", "program": "our DFT code", "energy_above_hull_meV_per_atom": 1, "magnetic_order": "none"}, "notes_on_the_results": {"notes": ["VASP then ran DD-RSH-CAM on four of the defect's structures and on the perfect cell, with the atoms held. Those are the states that were stable in r²SCAN or might become so, with any other spin that lay lowest in PBEsol but that neither of the two could hold, and the hybrid hasn't tested any other charge. The valence-band top is the perfect cell's highest level, moved by r²SCAN's step from its k-point to the true top, and the gap of 2.1 eV is DD-RSH-CAM's by our DFT code. DD-RSH-CAM's share of exact exchange falls from 100% at short range to 11% at long range, which is the inverse of the crystal's electronic permittivity, and is half way between at 0.4 Å. In our tests DD-RSH-CAM gives Cu₂O its measured gap, but makes those of CuCl, CuBr and CuI 0.5 to 0.8 eV too wide.", "As the Fermi level rises through the gap, the defect's charge goes from 0 to −1, then −3. (0/−1) is shallow: no deeper state of its hole was found, and a hydrogen-like model with a calculated band mass of 0.51 free-electron masses binds it by roughly 0.025 eV. (−1/−3) lies 2.06 eV above the valence-band top and 0.04 eV below the conduction-band bottom. It takes more than one electron at once (negative U), and there the charge −2 lies 0.52 eV higher. No positive state was found to be stable in the gap.", "Counting from the valence-band top, the study from r²SCAN's energies, in HSE06's gap of 1.7 eV, has (0/−1) shallow, about 0.025 eV from the valence-band top by a hydrogen-like model; (−1/−3) at 1.35 eV. That puts (−1/−3) 0.33 eV below HSE06's conduction-band bottom.", "At a charge of −1, it has 3 Se at 2.43 to 2.49 Å and 5 Cu at 2.61 to 3.70 Å, where Ba had 7 Se at 3.20 to 3.41 Å and 9 Cu at 3.40 to 3.66 Å (of which 4 Cu are now 3.90 to 5.17 Å away and 4 Se are now 4.43 to 4.46 Å away), and lies 1.8 Å off the site. At a charge of −3, it has 8 Cu at 2.36 to 3.78 Å and 2 Se at 2.59 to 2.64 Å, where Ba had 7 Se at 3.20 to 3.41 Å and 9 Cu at 3.40 to 3.66 Å (of which 1 Cu is now 4.70 Å away and 5 Se are now 3.62 to 4.65 Å away), and lies 1.1 Å off the site, and one Cu atom has moved 2.9 Å towards the defect's site.", "In DD-RSH-CAM some of the charge is in a band at a charge of 0, so that state is left out.", "Where Cu has a partly filled d or f shell, its levels are less sure, since its structures and spins come from semilocal functionals, and a hybrid too can misplace such a shell. That near the conduction-band bottom, and at so high a charge, (−1/−3) may not lie in the gap at all, given the error of the correction for the cell's size.", "These further numbers aren't settled. A state at a charge of 0 isn't counted, since some of the charge is in a band. If it is counted, then by DD-RSH-CAM's own states, at 0, −1, −2 and −3, (0/−1) lies 0.04 eV above the valence-band top. The energy of so spread a hole depends on the cell. At its one k-point, the perfect crystal's highest filled level lies 0.22 eV below the valence-band top, and the hole gains up to 0.19 eV by exchange with itself.", "The remaining notes are on the crystal's structure and ground state.", "An estimate puts this formula's other structure higher. It rests on a stored DFT result in our DFT code's r²SCAN+D3, shifted by a fit to the scale of our DFT code's r²SCAN. Only the shift depends on a structure that a learned potential relaxed."], "on_the_method": {"known_error": "This sort of defect wasn't checked systematically, but donors' levels deeper than 0.1 eV were 0.4 eV from measured ones on average, and anion vacancies' 0.2 eV."}}, "run_times": {"this_property": ["Our DFT code, r²SCAN DFPT permittivity and Born charges with their ground state (20 atoms, 60 k-points, 220-point k-mesh for the density and further k-points of its own for the field's response): 8.2 min on 16 vCPUs (AMD EPYC).", "Our DFT code, RPA@r²SCAN dielectric matrix at one q-point with its ground state (20 atoms, 2 k-points, 1,808 empty bands, 150 eV screening cutoff): 67 s on 16 vCPUs (AMD EPYC).", "Our DFT code, DD-RSH-CAM single point (20 atoms, 63 k-points): 4.5 min on 32 vCPUs (AMD EPYC).", "Our DFT code, r²SCAN single point (20 atoms, 24 k-points): 17 s on 4 vCPUs (AMD EPYC).", "Our DFT code, HSE06 single point (20 atoms, 63 k-points): 2.5 min on 32 vCPUs (AMD EPYC).", "Our DFT code, r²SCAN single point with band energies (20 atoms, 63 k-points, bands at 4 k-points): 33 s on 4 vCPUs (AMD EPYC).", "Our DFT code, r²SCAN DFPT Γ-point phonons, permittivity and Born charges with their ground state (20 atoms, 60 k-points, 220-point k-mesh for the density and further k-points of its own for the field's response): 11 min on 16 vCPUs (AMD EPYC).", "pydefect, finite-size charge corrections, 21 runs: 2 to 4 s each on 4 vCPUs (Intel Xeon), summing to 56 s.", "Its runs, timed or not, include those on the perfect crystal, and the semilocal search for the defect's structures."]}}